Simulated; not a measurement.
{"formula": "CoSi2", "space_group": "Cmce", "property": "plasma frequency and Fermi velocity", "method": {"name": "r²SCAN", "program": "The DFT code and BoltzTraP2 26.3.1", "known_error": "In our tests on 28 metals, its plasma frequencies missed the measured ones by 13% in the median and were mostly too high, most of all in the magnets Fe and FeSn, at 1.7 and 2.6 times the measured."}, "notes": ["BoltzTraP2 interpolated the bands from 12168 irreducible k-points. The sums over the Fermi surface are at 300 K, without spin–orbit coupling. The plasma frequency is Drude's, unscreened. All electrons are taken to have one mean free path λ, which isn't calculated. Correlations that make electrons heavier are left out.", "The remaining notes are on the crystal's structure and ground state.", "r²SCAN puts the magnetic metals Cr, Fe and Co too low in energy beside many of their compounds, so one that has been made can seem unstable, most of all where that element is among its competing phases."], "caution": "Some of these results are doubtful; see the notes after them.", "structure": {"cell": {"a": 10.325, "b": 5.329, "c": 5.329}, "sites": [["Co", "8d", 0.1187, 0, 0], ["Si", "8e", 0.25, 0.2459, 0.25], ["Si", "8f", 0, 0.1594, 0.3405]], "relaxed_in": "r²SCAN", "starting_structure": "a calculated one from the Alexandria database"}, "values": {"plasma_frequency_eV": 4.13, "rms_fermi_velocity_1e5_m_per_s": 5.88, "resistivity_times_mean_free_path_1e-16_ohm_m2": 18.1, "lowest_plasma_frequency_eV": 2.07, "highest_plasma_frequency_eV": 4.9, "resistivity_times_mean_free_path_along_best_axis_1e-16_ohm_m2": 13.1, "resistivity_times_mean_free_path_along_worst_axis_1e-16_ohm_m2": 61.1}, "measured": ["Measured on CoSi2 (Fm-3m): plasma energy 5.8 eV (optical)."], "ground_state": {"method": "r²SCAN", "program": "dft", "energy_above_hull_meV_per_atom": 61, "magnetic_order": "none"}, "notes_on_the_results": {"notes": ["The plasma frequency is 4.90 eV along c, 4.78 along b and 2.07 along a, with a root mean square of 4.13.", "The resistivity times λ is 13.1 × 10⁻¹⁶ Ω m² along c, 13.7 along b and 61.1 along a, with a harmonic mean of 18.1.", "These figures aren't quite converged: between the two densest k-meshes that were used, the lowest, the middle and the highest plasma frequency differ by 0.08, 0.21 and 0.17 eV, and their root mean square by 3%.", "The remaining notes are on the crystal's structure and ground state.", "The crystal lies 61 meV per atom above another structure of this formula, a measured one (COD 1008148) in space group Fm-3m."]}, "run_times": {"this_property": ["r²SCAN single point with band energies, 22 runs (12 atoms, 288 k-points): from 6 s (bands at 100 k-points) to 24 s (bands at 1,467 k-points) on 16 vCPUs, summing to 5.9 min.", "BoltzTraP2, band interpolation and Boltzmann transport, 4 runs (12 atoms, 6 bands): from 7 s (100 irreducible k-points) to 18 s (1,584 irreducible k-points) on 4 vCPUs (AMD EPYC), summing to 40 s.", "BoltzTraP2, band interpolation and Boltzmann transport, 2 runs (12 atoms, 6 bands): 74 s (4,400 irreducible k-points) and 8.6 min (12,168 irreducible k-points) on 32 vCPUs.", "Together these used 6.9 vCPU-hours."]}}